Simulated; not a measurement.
{"material": "amorphous Al₂O₃", "defect": "Ba in place of Al", "method": "These results are calculated by density functional theory, in the hybrid HSE06 unless a key names another functional. The film is modelled by 6 periodic cells, with no surface, which were chosen from 8 for a low energy and a wide gap. First the learned potential PET-MAD-S 1.6 quenched them from the melt at about 60 K/ps, with springs to keep hot anions from pairing. r²SCAN then aged each by keeping whichever of over 100 local disturbances lowered it, and r²SCAN+rVV10 relaxed it to zero stress. Plain r²SCAN then relaxed its atoms once more. Each site is a random Al atom of a cell. The film only relaxes about the defect, and isn't melted or annealed with it, so an impurity that was there during growth may be bonded otherwise. Our plane-wave PAW DFT code relaxed each charge at fixed volume and spin, first in r²SCAN (500 eV) from distorted starts and from the neighbouring charges' structures, and then in HSE06 (450 eV) from the best of those, at the k-point (¼, ¼, ¼), with Γ too for the band edges. Spin–orbit coupling and zero-point motion are left out. Charged cells have Kumagai and Oba's correction, and vertical levels that of Gake et al., both in our own code, with the film's dielectric constants from perturbation theory in r²SCAN, at Γ in one to three of its cells.", "known_error": "In our tests, mostly on vacancies, H and main-group guests in oxides and nitrides, a site's thermodynamic level in HSE06 moved by 0.05 eV in VASP at the same structures (root mean square), by 0.2 in a cell four times as large, and by 0.2 with 60% more starts, which moved a mean of six sites by 0.1. Most hardly moved, and a few by 1 eV or more. Those starts moved HSE06's vertical levels by 0.4 eV, and formation energies in both HSE06 and r²SCAN by 0.2, apart from two sites in Si₃N₄. Where we compared them, HSE06's gaps of such cells lay from about 1.5 eV under measured ones (SiO₂ and AlN) to about 1 over (Nb₂O₅), so whether a level near an edge is in a real film's gap isn't settled.", "check_against_measurements": "In HSE06, eleven vertical levels in amorphous oxides were 0.9 eV from measured absorption, photoemission and detrapping energies (root mean square), which misses our bar of 0.6, though an absorption also has the attraction that these leave out. The error in a change was 1.2 eV, against 2.1 for predicting none. HSE06's thermodynamic levels in two silicate glasses failed against redox potentials in melts: under 80% of pairs were in order, and changes were worse than predicting none. A melt compensates each charge and these cells don't, and the errors follow the defect's charge, by about 1 eV for each unit.", "definitions": "A level is the Fermi level at which two relaxed charges are equal in energy, whatever barrier lies between them. A vertical level keeps the atoms of its first charge, and has no attraction between electron and hole. Each method's edges are its own highest filled and lowest empty levels of the same cell with nothing added. They can be tail states, and they and the film's own traps can lie on the miscoordinated atoms that a fast quench leaves. U is the level at which a charge gains an electron less that at which it loses one. It is given only at sites where every carrier is on or beside the defect, and the spin on the Ba changes in both steps with no bond between anions made or broken, so its mean needn't be the difference of the mean levels. A carrier counts as spread if under about half of it lies in a sphere of 15 atoms' volume. So small a cell can't hold a shallow, hydrogen-like state. A state with no unpaired electron is spin-restricted. Each method has its own state of each charge, which is the lowest that it found, except that one with a spread carrier has to be 0.7 eV lower to count, and one with a carrier trapped elsewhere 0.5 eV. Charges that weren't tried can be lower, as the film itself can trap further carriers. A bond is any contact within 0.45 Å of the covalent radii's sum that no third atom bridges at over 80°. Formation energies have the Fermi level at the method's own valence edge, and exchange atoms with bcc Ba and fcc Al. They leave out what the glass itself gained, where undoing the defect shows a gain. If the Ba held all the change, its formal valence would be the charge plus 3. An atom's spin or share is that in its Voronoi cell.", "charges_tried": ["0", "−1"], "site": "1 of 6", "place_angstrom": [1.43, 8.69, 7.69], "bonds_of_the_Al_that_was_there_in_r2scan": "O at 1.74, O at 1.77, O at 1.79, O at 1.81, O at 1.98 Å", "the_host_cells_atoms_by_number_of_bonds_in_r2scan": {"Al": {"4": 16, "5": 25, "6": 3}, "O": {"3": 57, "4": 9}}, "structure_before_relaxing_made_from_the_r2scan_host": {"lattice_angstrom": [[10.449, 0.259, -0.019], [0.262, 10.756, 0.165], [-0.018, 0.166, 10.526]], "positions_angstrom": {"Al1": [6.58, 10.98, 6.12], "Al2": [1.52, 3.31, 2.31], "Al3": [10.37, 10.93, 10.51], "Al4": [8.77, 9.14, 6.63], "Al5": [0.96, 8.06, 4.69], "Al6": [7.98, 6.15, 5.68], "Al7": [7.41, 5.79, 0.95], "Al8": [1.61, 1.05, 4.25], "Al9": [8.69, 9.91, 3.99], "Al10": [6.87, 8.11, 9.58], "Al11": [3.22, 6.97, 6.41], "Al12": [0.59, 3.12, 9.96], "Al13": [7.49, 10.69, 8.89], "Al14": [1.97, 8.17, 0.34], "Al15": [7.81, 3.78, 6.49], "Al16": [9.69, 1.61, 2.25], "Al17": [3.84, 7.44, 8.91], "Al18": [6.01, 8.2, 6.85], "Al19": [8.77, 5.45, 8.91], "Al20": [4.64, 2.1, 4.0], "Al21": [2.36, 0.94, 8.54], "Al22": [9.95, 7.95, 9.27], "Al23": [9.3, 7.01, 3.03], "Al24": [0.28, 5.63, 0.72], "Al25": [6.92, 1.86, 1.5], "Al26": [3.53, 3.02, 10.41], "Al27": [8.29, 2.46, 8.82], "Al28": [2.07, 0.73, 1.0], "Al29": [0.48, 2.52, 6.94], "Al30": [2.34, 6.33, 3.1], "Al31": [4.79, 7.46, 1.51], "Al32": [3.37, 9.71, 3.6], "Al33": [5.03, 2.28, 7.23], "Al34": [3.55, 10.23, 6.75], "Al35": [7.92, 4.07, 3.42], "Al36": [2.69, 4.0, 5.0], "Al37": [4.94, 5.2, 5.42], "Al38": [5.03, 4.35, 2.28], "Al39": [3.0, 4.25, 7.91], "Al40": [9.11, 1.53, 5.36], "Al41": [6.05, 3.78, 9.64], "Al42": [5.94, 10.16, 3.1], "Al43": [8.3, 9.64, 1.15], "O44": [1.94, 4.58, 3.37], "O45": [7.37, 9.26, 7.85], "O46": [2.87, 2.28, 4.47], "O47": [5.61, 1.81, 5.51], "O48": [8.24, 3.07, 4.85], "O49": [7.26, 5.09, 9.97], "O50": [0.45, 1.38, 5.6], "O51": [5.01, 6.96, 5.99], "O52": [10.07, 8.86, 7.75], "O53": [2.48, 8.13, 3.67], "O54": [6.75, 4.95, 2.36], "O55": [8.8, 0.74, 9.12], "O56": [8.7, 5.3, 7.07], "O57": [3.09, 5.77, 5.11], "O58": [8.58, 5.74, 4.06], "O59": [0.42, 1.44, 0.49], "O60": [3.13, 1.2, 10.1], "O61": [4.38, 0.35, 3.52], "O62": [6.9, 3.4, 7.97], "O63": [2.2, 10.81, 2.81], "O64": [1.96, 10.34, 7.85], "O65": [0.55, 2.14, 3.14], "O66": [9.4, 3.76, 9.33], "O67": [7.03, 10.84, 1.94], "O68": [7.63, 7.79, 6.01], "O69": [8.44, 10.92, 6.26], "O70": [6.68, 4.94, 5.61], "O71": [0.93, 1.95, 8.52], "O72": [2.21, 3.86, 9.5], "O73": [0.57, 3.97, 1.0], "O74": [9.1, 6.2, 1.45], "O75": [1.55, 7.63, 6.25], "O76": [3.39, 8.48, 7.52], "O77": [3.28, 6.01, 8.01], "O78": [5.64, 2.51, 2.51], "O79": [9.16, 0.23, 1.28], "O80": [1.66, 3.81, 6.61], "O81": [7.11, 9.7, 10.31], "O82": [8.29, 7.22, 9.16], "O83": [4.59, 4.06, 4.02], "O84": [6.38, 7.2, 0.72], "O85": [4.09, 6.06, 2.31], "O86": [1.51, 6.75, 1.33], "O87": [4.86, 3.98, 0.5], "O88": [5.26, 9.76, 6.36], "O89": [4.51, 3.19, 8.81], "O90": [9.11, 2.58, 7.05], "O91": [0.46, 6.75, 3.66], "O92": [5.56, 7.6, 8.55], "O93": [9.7, 9.16, 10.57], "O94": [8.35, 2.8, 2.16], "O95": [4.81, 8.87, 2.59], "O96": [3.57, 1.15, 7.28], "O97": [8.56, 8.64, 2.68], "O98": [4.19, 3.9, 6.51], "O99": [6.98, 2.36, 10.28], "O100": [3.71, 7.99, 10.61], "O101": [1.62, 10.07, 10.91], "O102": [6.21, 0.95, 7.76], "O103": [2.65, 10.26, 5.2], "O104": [9.19, 0.72, 3.74], "O105": [2.79, 2.45, 1.48], "O106": [7.01, 10.05, 4.48], "O107": [9.82, 9.03, 5.05], "O108": [10.35, 6.18, 9.54], "O109": [1.44, 7.9, 9.27], "Ba110": [1.43, 8.69, 7.69]}}, "gap_in_hse06_ev": 5.67, "gap_in_r2scan_ev": 4.57, "levels": [{"charges": "0/−1", "above_valence_edge_in_hse06_ev": 1.23, "below_conduction_edge_in_hse06_ev": 4.44, "above_valence_edge_in_r2scan_ev": 0.06, "notes_on_hse06": ["Here a carrier lies mainly on the film's atoms beyond the defect's first neighbours at charge 0, in a trap that the film has anyway or that the defect made."]}], "states_in_hse06": [{"charge": "0", "unpaired_electrons": 1, "carriers": "some trapped elsewhere in the film", "lowest_of_the_charges_tried_at_fermi_levels": "below 1.23 eV", "formation_energy_in_r2scan_ev": 4.82, "bonds_of_the_added_Ba": "O at 2.37, O at 2.61, O at 2.65, O at 2.66, O at 2.67, O at 2.68, O at 2.74, O at 2.79, O at 3.11, O at 3.19, O at 3.20 Å", "atoms_with_most_spin": [{"atom": "O102", "spin": 0.84, "from_the_added_atom_angstrom": 5.0, "bonds": "Al at 1.92, Al at 2.02, Al at 2.16 Å"}], "other_minima": [{"uncorrected_energy_over_this_in_hse06_ev": 0.54, "unpaired_electrons": 1}, {"uncorrected_energy_over_this_in_hse06_ev": 0.55, "unpaired_electrons": 1, "carriers": "on or beside the defect"}, {"uncorrected_energy_over_this_in_hse06_ev": 0.81, "unpaired_electrons": 1}], "unpaired_electrons_tried_in_either_method": [1], "starts": {"HSE06": 4, "r²SCAN": 11}, "largest_force_ev_per_angstrom": 0.042, "relaxed_positions_of_atoms_that_moved_over_0.15_angstrom": {"Al1": [6.7, 10.81, 5.98], "Al2": [1.46, 3.46, 2.44], "Al4": [8.74, 8.86, 6.2], "Al5": [0.88, 7.92, 4.65], "Al6": [7.64, 6.07, 5.56], "Al9": [8.85, 9.94, 3.73], "Al10": [6.7, 8.0, 9.62], "Al11": [2.66, 6.76, 6.59], "Al12": [0.52, 3.34, 10.18], "Al13": [8.08, 10.22, 8.37], "Al14": [1.78, 8.29, 0.25], "Al15": [7.93, 3.67, 6.44], "Al17": [3.48, 7.97, 8.79], "Al18": [5.56, 8.17, 6.83], "Al21": [2.88, 0.81, 8.73], "Al23": [9.03, 6.98, 3.3], "Al24": [0.04, 5.81, 0.85], "Al29": [0.68, 2.43, 7.02], "Al30": [2.19, 6.43, 2.91], "Al31": [4.62, 7.49, 1.45], "Al33": [5.18, 2.36, 7.17], "Al34": [3.8, 10.23, 6.7], "Al35": [7.68, 3.95, 3.55], "Al43": [8.33, 9.63, 0.98], "O44": [1.94, 4.71, 3.51], "O45": [7.19, 9.03, 7.11], "O48": [8.37, 2.92, 4.87], "O51": [5.93, 6.69, 5.93], "O52": [9.44, 8.98, 7.85], "O55": [8.98, 0.7, 9.02], "O56": [8.39, 5.31, 7.09], "O57": [3.34, 5.78, 5.34], "O58": [8.52, 5.45, 4.03], "O60": [3.34, 1.26, 10.34], "O62": [6.89, 3.08, 7.82], "O64": [3.29, 9.88, 8.46], "O67": [6.95, 10.75, 1.75], "O68": [8.39, 7.58, 5.07], "O69": [8.54, 10.96, 6.4], "O70": [6.7, 4.49, 5.31], "O71": [1.27, 1.43, 8.34], "O72": [2.12, 3.74, 9.49], "O73": [0.5, 4.16, 1.14], "O74": [8.89, 6.3, 1.53], "O75": [1.1, 7.36, 6.25], "O76": [3.64, 8.19, 6.85], "O77": [3.13, 6.04, 8.14], "O81": [7.37, 9.6, 9.94], "O85": [3.93, 6.06, 2.25], "O86": [1.4, 6.86, 1.27], "O88": [5.26, 9.75, 5.99], "O90": [9.31, 2.62, 7.12], "O91": [0.32, 6.76, 3.52], "O92": [5.32, 7.87, 8.6], "O93": [9.88, 9.17, 10.55], "O96": [3.82, 1.17, 7.27], "O98": [4.33, 3.89, 6.59], "O100": [3.54, 8.13, 10.64], "O101": [1.64, 10.23, 10.91], "O102": [6.38, 0.65, 7.74], "O105": [2.69, 2.6, 1.55], "O106": [7.2, 10.1, 4.36], "O107": [10.04, 9.36, 4.96], "O109": [1.42, 8.04, 9.11], "Ba110": [0.97, 9.9, 7.28]}}, {"charge": "−1", "unpaired_electrons": 0, "lowest_of_the_charges_tried_at_fermi_levels": "above 1.23 eV", "formation_energy_in_r2scan_ev": 4.88, "correction_included_in_hse06_ev": -0.01, "bonds_of_the_added_Ba": "O at 2.36, O at 2.62, O at 2.65, O at 2.67, O at 2.68, O at 2.69, O at 2.76, O at 2.78, O at 3.04, O at 3.19 Å", "unpaired_electrons_tried_in_either_method": [0], "starts": {"HSE06": 2, "r²SCAN": 8}, "largest_force_ev_per_angstrom": 0.039, "relaxed_positions_of_atoms_that_moved_over_0.15_angstrom": {"Al1": [6.69, 10.84, 6.06], "Al2": [1.47, 3.47, 2.43], "Al4": [8.73, 8.93, 6.22], "Al5": [0.89, 7.91, 4.66], "Al6": [7.65, 6.11, 5.57], "Al9": [8.84, 9.95, 3.77], "Al10": [6.69, 8.02, 9.63], "Al11": [2.67, 6.74, 6.61], "Al12": [0.52, 3.33, 10.16], "Al13": [7.94, 10.33, 8.38], "Al14": [1.75, 8.3, 0.25], "Al17": [3.47, 8.01, 8.8], "Al18": [5.55, 8.19, 6.84], "Al21": [2.86, 0.83, 8.71], "Al23": [9.04, 7.01, 3.31], "Al24": [0.04, 5.82, 0.84], "Al29": [0.66, 2.43, 7.02], "Al30": [2.19, 6.43, 2.89], "Al31": [4.61, 7.5, 1.45], "Al33": [5.26, 2.23, 7.21], "Al34": [3.79, 10.27, 6.7], "Al35": [7.7, 3.98, 3.57], "Al37": [5.06, 5.12, 5.51], "Al43": [8.33, 9.65, 0.99], "O44": [1.95, 4.71, 3.51], "O45": [7.17, 9.04, 7.13], "O48": [8.38, 2.94, 4.87], "O51": [5.93, 6.69, 5.96], "O52": [9.43, 9.0, 7.86], "O55": [8.96, 0.72, 9.02], "O56": [8.42, 5.35, 7.08], "O57": [3.35, 5.76, 5.36], "O58": [8.53, 5.49, 4.04], "O60": [3.33, 1.26, 10.33], "O62": [6.9, 3.24, 7.89], "O64": [3.28, 9.9, 8.45], "O67": [6.95, 10.77, 1.78], "O68": [8.38, 7.63, 5.08], "O69": [8.6, 10.9, 6.33], "O70": [6.72, 4.51, 5.3], "O71": [1.23, 1.43, 8.35], "O72": [2.13, 3.72, 9.49], "O73": [0.51, 4.17, 1.13], "O74": [8.89, 6.31, 1.54], "O75": [1.12, 7.34, 6.24], "O76": [3.63, 8.18, 6.87], "O77": [3.14, 6.0, 8.15], "O81": [7.36, 9.61, 9.98], "O84": [6.22, 7.2, 0.73], "O85": [3.93, 6.06, 2.24], "O86": [1.39, 6.86, 1.27], "O88": [5.25, 9.76, 5.98], "O90": [9.28, 2.61, 7.12], "O91": [0.33, 6.75, 3.52], "O92": [5.3, 7.89, 8.62], "O93": [9.89, 9.17, 10.57], "O96": [3.74, 1.21, 7.22], "O98": [4.36, 3.85, 6.6], "O100": [3.52, 8.16, 10.66], "O101": [1.62, 10.24, 10.9], "O102": [6.38, 0.73, 7.68], "O105": [2.69, 2.61, 1.54], "O106": [7.19, 10.11, 4.38], "O107": [10.08, 9.36, 4.94], "O109": [1.42, 8.05, 9.1], "Ba110": [0.94, 9.9, 7.27]}}]}